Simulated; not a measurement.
{"formula": "CaZn3Ga2", "space_group": "C2/m", "property": "plasma frequency and Fermi velocity", "method": {"name": "r²SCAN", "program": "The DFT code and BoltzTraP2 26.3.1", "known_error": "In our tests on 28 metals, its plasma frequencies missed the measured ones by 13% in the median and were mostly too high, most of all in the magnets Fe and FeSn, at 1.7 and 2.6 times the measured."}, "notes": ["BoltzTraP2 interpolated the bands from 2071 irreducible k-points. The sums over the Fermi surface are at 300 K, without spin–orbit coupling. The plasma frequency is Drude's, unscreened. All electrons are taken to have one mean free path λ, which isn't calculated. Correlations that make electrons heavier are left out."], "values": {"plasma_frequency_eV": 4.66, "rms_fermi_velocity_1e5_m_per_s": 7.27, "resistivity_times_mean_free_path_1e-16_ohm_m2": 17.9, "lowest_plasma_frequency_eV": 3.23, "highest_plasma_frequency_eV": 5.89, "resistivity_times_mean_free_path_along_best_axis_1e-16_ohm_m2": 11.9, "resistivity_times_mean_free_path_along_worst_axis_1e-16_ohm_m2": 30.3}, "structure": {"cell": {"a": 15.46, "b": 4.064, "c": 7.705, "beta": 114.16}, "sites": [["Ca", "4i", 0.1504, 0, 0.0693], ["Zn", "4i", 0.0385, 0, 0.3769], ["Zn", "4i", 0.316, 0, 0.55], ["Zn", "4i", 0.4047, 0, 0.3201], ["Ga", "4i", 0.1958, 0, 0.6977], ["Ga", "4i", 0.4785, 0, 0.8287]], "relaxed_in": "r²SCAN", "starting_structure": "a calculated one from the Alexandria database"}, "ground_state": {"method": "r²SCAN", "program": "dft", "energy_above_hull_meV_per_atom": 68, "magnetic_order": "none"}, "notes_on_the_results": {"notes": ["The plasma frequency is 5.89 eV along b, 4.49 at 3° from a and 3.23 at 3° from the normal to the ab plane, with a root mean square of 4.66. On their own k-mesh, these sums have 0.29 states per eV and atom at the Fermi level.", "The resistivity times λ is 11.9 × 10⁻¹⁶ Ω m² along b, 19.8 at 2° from a and 30.3 at 2° from the normal to the ab plane, with a harmonic mean of 17.9."]}, "run_times": {"this_property": ["r²SCAN single point with band energies, 7 runs (12 atoms, 200 k-points): from 11 s (bands at 320 k-points) to 66 s (bands at 2,071 k-points) on 16 vCPUs (AMD EPYC), summing to 3.0 min.", "BoltzTraP2, band interpolation and Boltzmann transport, 4 runs (12 atoms, 6 bands): from 8 s (112 irreducible k-points) to 27 s (2,071 irreducible k-points) on 4 vCPUs (Intel Xeon), summing to 64 s.", "Together these used 53 vCPU-minutes."]}}